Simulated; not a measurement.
{"formula": "NbRh", "space_group": "P2/m", "property": "electric field gradients and quadrupole couplings", "method": {"name": "r²SCAN", "program": "dft", "known_error": "In our tests on 74 crystals, 83 quadrupole couplings of various elements lay typically 10% from the measured ones, and within 25% four times in five, though small ones can be far off."}, "notes": ["The gradients are for atoms at rest. Vzz is the tensor's principal value of largest size. A coupling is the size of eQVzz/h, for the isotope's tabulated quadrupole moment Q (Stone, IAEA, INDC(NDS)-0833, 2021). A site's number counts its element's sites in the structure's order.", "The remaining notes are on the crystal's structure and ground state.", "A real form can lie above another if it is made at high pressure or temperature. DFT can also misrank two forms, as r²SCAN puts rutile above anatase, and hcp Co above bcc."], "caution": "Some of these results are doubtful; see the notes after them.", "values": {"sites": {"Nb1": {"Vzz_1e21_V_per_m2": -1.41, "asymmetry": 0.23, "Vzz_axis": "at 36° to its shortest bond (to Rh)", "isotope": "93Nb", "quadrupole_coupling_size_MHz": 10.9, "highest_NQR_line_MHz": 1.81}, "Nb2": {"Vzz_1e21_V_per_m2": -1.39, "asymmetry": 0.71, "Vzz_axis": "at 39° to its shortest bond (to Rh)", "isotope": "93Nb", "quadrupole_coupling_size_MHz": 10.7, "highest_NQR_line_MHz": 1.71}, "Rh1": {"Vzz_1e21_V_per_m2": 5.3, "asymmetry": 0.19}, "Rh2": {"Vzz_1e21_V_per_m2": 1.86, "asymmetry": 0.41}}}, "structure": {"cell": {"a": 4.867, "b": 2.838, "c": 7.017, "beta": 104.03}, "sites": [["Nb", "1a", 0, 0, 0], ["Nb", "2m", 0.2554, 0, 0.6654], ["Rh", "1e", 0.5, 0.5, 0], ["Rh", "2n", 0.2557, 0.5, 0.333]], "relaxed_in": "r²SCAN", "starting_structure": "a calculated one from the Materials Project"}, "ground_state": {"method": "r²SCAN", "program": "dft", "energy_above_hull_meV_per_atom": 18, "magnetic_order": "none"}, "notes_on_the_results": {"notes": ["By Löwdin's projections, Nb1's d orbitals hold 4.24 electrons, and dxy + dx²−y² − (dxz + dyz)/2 − dz² is +0.03, with z along the axis of Vzz; Nb2's d orbitals hold 4.23 electrons, and dxy + dx²−y² − (dxz + dyz)/2 − dz² is +0.04, with z along the axis of Vzz. These counts move charge from anions to cations, so they compare only between sites with like neighbours, and to about 0.03 electron. A positive imbalance makes Vzz more positive, but uneven p orbitals, which aren't counted, often outweigh it.", "At Rh1 and Rh2, a coarser mesh of k-points may change the gradient by up to a quarter, or by 0.04 × 10²¹ V/m² where it is small.", "The remaining notes are on the crystal's structure and ground state.", "Another structure of this formula, a measured one (COD 2310202) in space group P4/mmm, lies 18 meV per atom below the crystal."]}, "run_times": {"this_property": ["r²SCAN single point with electric field gradients, 2 runs (6 atoms): 11 s (1,950 k-points) and 22 s (4,080 k-points) on 16 vCPUs (AMD EPYC).", "r²SCAN single point (6 atoms, 910 k-points): 18 s on 4 vCPUs (AMD EPYC).", "Together these used 10 vCPU-minutes."]}}